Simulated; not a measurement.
{"formula": "Ca2MgPd", "space_group": "P4/mmm", "property": "electric field gradients and quadrupole couplings", "method": {"name": "r²SCAN", "program": "our DFT code", "known_error": "In our tests on 74 crystals, 83 quadrupole couplings of various elements lay typically 10% from the measured ones, and within 25% four times in five, though small ones can be far off."}, "notes": ["The gradients are for atoms at rest. Vzz is the tensor's principal value of largest size. A coupling is the size of eQVzz/h, for the isotope's tabulated quadrupole moment Q (Stone, IAEA, INDC(NDS)-0833, 2021).", "The gradient at Pd is what is left of large parts that cancel. In our repeats of gradients over 0.3 × 10²¹ V/m² that passed our other checks, our DFT code's and VASP's sizes differed by over a quarter at 3 of 36 sites of Pd and 12 of 55 of Pt."], "caution": "Some of these results are doubtful; see the notes after them.", "values": {"sites": {"Ca": {"Vzz_1e21_V_per_m2": 0.51, "asymmetry": 0.0, "isotope": "43Ca", "quadrupole_coupling_size_MHz": 0.502, "highest_NQR_line_MHz": 0.108}, "Mg": {"Vzz_1e21_V_per_m2": 0.02}, "Pd": {"Vzz_1e21_V_per_m2": -2.37, "asymmetry": 0.0, "isotope": "105Pd", "quadrupole_coupling_size_MHz": 37.8, "highest_NQR_line_MHz": 11.3}}}, "structure": {"cell": {"a": 3.583, "c": 8.188}, "sites": [["Ca", "2g", 0, 0, 0.2937], ["Mg", "1c", 0.5, 0.5, 0], ["Pd", "1d", 0.5, 0.5, 0.5]], "relaxed_in": "r²SCAN", "starting_structure": "a calculated one from the Alexandria database"}, "ground_state": {"method": "r²SCAN", "program": "our DFT code", "energy_above_hull_meV_per_atom": 95, "magnetic_order": "none"}, "notes_on_the_results": {"notes": ["At Mg, a coarser mesh of k-points changes the gradient by 49%.", "At Ca and Pd, a coarser mesh of k-points may change the gradient by up to a quarter, or by 0.04 × 10²¹ V/m² where it is small.", "At Mg the asymmetry comes out as 0.00, with Vzz along c, and 25Mg's coupling and highest NQR line as 0.091 and 0.027 MHz. Only Vzz is given as a value, and it shows only that the gradient is near zero, since in a metal so small a one may be mostly the k-mesh's noise."]}, "run_times": {"this_property": ["Our DFT code, r²SCAN single point with electric field gradients (4 atoms, 9,522 k-points): 11 s on 16 vCPUs (AMD EPYC).", "Our DFT code, r²SCAN single point with electric field gradients (4 atoms, 3,584 k-points): 18 s on 4 vCPUs (AMD EPYC).", "Together these used 4.1 vCPU-minutes."]}}